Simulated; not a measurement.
{"formula": "Ce2BiSbSe2", "space_group": "P-4m2", "property": "band gap", "method": {"name": "HSE06, without phonons or spin–orbit coupling", "program": "dft", "known_error": "In our tests HSE06 left no gap in two magnets that are measured to have one of about 1 eV or more."}, "notes": ["The calculation keeps the crystal's symmetry, so it could miss a gap that needs orbitals or charges to order, or atoms to pair.", "The remaining notes are on the crystal's structure and ground state.", "r²SCAN leaves the 4f electron of trivalent Ce at the Fermi level, which can make an insulator a metal. A partly filled 4f shell has several states in r²SCAN, and a calculation can end in one that is up to 0.1 eV per atom above the lowest.", "r²SCAN+rVV10 can give a metal moments that are too large, or that the real one lacks, and can choose the wrong order."], "caution": "The crystal's structure or ground state is in some doubt; see the notes after the results.", "structure": {"cell": {"a": 4.278, "c": 9.119}, "sites": [["Ce", "2g", 0, 0.5, 0.3015], ["Bi", "1a", 0, 0, 0], ["Sb", "1b", 0.5, 0.5, 0], ["Se", "2g", 0, 0.5, 0.6308]], "relaxed_in": "r²SCAN+rVV10", "starting_structure": "a calculated one from the Open Quantum Materials Database"}, "values": {"band_gap_eV": 0.0}, "ground_state": {"method": "r²SCAN+rVV10", "program": "dft", "energy_above_hull_meV_per_atom": 0, "band_gap_eV": 0.0, "band_gap_with_spin_orbit_eV": 0.0, "magnetic_order": "antiferromagnetic", "kind_of_order_is_decided_in_this_method": false}, "notes_on_the_results": {"notes": ["The bands touch, cross or nearly do, so any gap is under 0.05 eV.", "The band edges aren't followed once the gap has closed, so how far the bands overlap or have crossed is unknown.", "The remaining notes are on the crystal's structure and ground state.", "The magnetic order is undecided, since the states that were compared may fill their orbitals differently.", "The ground state's bands, in r²SCAN+rVV10, touch or overlap only slightly, and that functional can close a real gap.", "Spin–orbit coupling takes the ground state's density of states at the Fermi level from 0.18 to 0.04 per eV per atom."]}, "run_times": {"this_property": ["HSE06 single point with band energies, 2 runs (24 atoms, 3×3×3 k-mesh, bands at 9 k-points, spin-polarised): 85 min to 8.5 h each on 32 vCPUs (Intel Xeon).", "PBEsol+U single point, 2 runs (24 atoms, 4 k-points, spin-polarised): 73 s to 5.0 min each on 4 vCPUs (Intel Xeon).", "PBEsol+U search for the lowest filling of the orbitals (24 atoms, 4 k-points, spin-polarised, light settings): 3.5 min on 4 vCPUs (Intel Xeon).", "Together these used 318 vCPU-hours."]}}